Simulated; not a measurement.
{"material": "amorphous Si₁O₁.₇₁N₀.₁₉ on 4H-SiC", "family": "amorphous insulators on GaN and silicon carbide", "design": {"channel": "4H-SiC", "host": "Si", "guest": "Si", "share": 0.5, "nitrogen": 0.1}, "what": "one periodic stack of amorphous Si₁O₁.₇₁N₀.₁₉ and 4H-SiC(0001), with two interfaces", "formula": "C120H24N8O76Si158", "method": "Quenched from the melt with the learned potential PET-MAD, and partly relaxed in r²SCAN with the channel's inner planes held. The barriers use this stack's line-up, HSE06 edges for the channel, and dielectric-dependent PBE0 edges for the vibrating glass. The channel is two mirrored halves, whose backs are capped with hydrogen and face each other across a gap.", "check_against_measurements": {"summary": "Barriers for holes were compared with 18 photoemission values from three groups, mostly of simple oxides on GaN. A change of insulator within one group's values was 0.63 eV off, against 1.03 eV for predicting no change, but among the metal oxides alone it was hardly better than predicting no change. Barriers for electrons failed the same check (1.6 eV off, no better than no change), and oxynitrides, the interface's own dipole and the other properties are unchecked.", "properties": {"barrier for holes": {"bar": "missed, with an error in a change of 0.63 eV, where 0.5 was allowed and predicting no change gives 1.03", "least_change_taken_as_resolved": "0.65 eV"}}, "failed": {"barrier for electrons": "an error in a change of 1.63 eV, against a bar of 0.50 and 1.60 for predicting no change"}}, "known_limit": "Against 12 measured cases on GaN and SiC, ten of this method's conduction edges were within about 0.8 eV, as often high as low. MgO's was about 3 eV too low, and that of an oxide of Al and Ti 1.5 eV too high. So a change in the barrier for electrons between insulators was no better than predicting none.", "caveats": ["By our own rule, a cell is partly crystallised if its cations' strongest Bragg peak is over half a perfect crystal's. Glassy ones have 0.15 to 0.4 of it, and some lie between.", "The hybrid's gaps of these glasses can miss those of real films by about 2 eV either way. Silica's is 9.9 eV against a measured 8.9 (Afanas'ev and Stesmans, 2000), and MgO's barriers on GaN are 2.3 eV for holes and 0.1 for electrons, against a measured 1.2 and 2.8 (Supardan and colleagues, 2019)."], "against_photoemission": "This very pair wasn't compared. In the check's SiO₂ on 4H-SiC, the insulator's conduction edge over the channel's valence edge is 0.13 eV above one group's measured value, and the barrier for holes is 0.88 eV above one group's measured value. Nitrogen moves the valence edge, and this design may miss by another amount.", "quench_ps": 13.8, "partly_crystallised": false, "strongest_bragg_peak_of_the_cations": 0.248, "barriers_ev": {"electrons": 3.709, "holes": 1.7}, "r2scan_gap_at_one_k_point_ev": 0.385, "largest_force_left_ev_angstrom": 0.051, "structure_from_learned_potential": {"lattice_angstrom": [[9.228, 5.328, 0.0], [-9.228, 5.328, 0.0], [0.0, 0.0, 45.106]], "sites_fractional": [["Si", 0.9942, 0.4953, 0.6053], ["Si", 0.1613, 0.8249, 0.6083], ["Si", 0.0026, 0.0034, 0.6081], ["Si", 0.1586, 0.3403, 0.6079], ["Si", 0.3368, 0.6755, 0.6059], ["Si", 0.3322, 0.1714, 0.6037], ["Si", 0.4944, 0.5032, 0.6056], ["Si", 0.6671, 0.8306, 0.6085], ["Si", 0.5062, 0.0066, 0.6083], ["Si", 0.6695, 0.3361, 0.6061], ["Si", 0.8248, 0.6583, 0.609], ["Si", 0.8274, 0.1645, 0.608], ["C", 0.1644, 0.6644, 0.5926], ["C", 0.3312, 0.0002, 0.5963], ["C", 0.1665, 0.1731, 0.5941], ["C", 0.3279, 0.5028, 0.5933], ["C", 0.5052, 0.84, 0.5934], ["C", 0.4994, 0.3353, 0.5938], ["C", 0.6647, 0.6652, 0.5933], ["C", 0.8341, 0.9998, 0.5949], ["C", 0.6662, 0.1692, 0.5927], ["C", 0.8322, 0.5016, 0.5923], ["C", 0.9959, 0.8311, 0.5963], ["C", 0.9932, 0.3292, 0.5925], ["Si", 0.1661, 0.666, 0.5512], ["Si", 0.3331, 0.9998, 0.5519], ["Si", 0.1666, 0.1682, 0.5513], ["Si", 0.3318, 0.5006, 0.5514], ["Si", 0.5018, 0.835, 0.5517], ["Si", 0.4998, 0.3335, 0.551], ["Si", 0.6668, 0.6669, 0.5516], ["Si", 0.8333, 0.9998, 0.5522], ["Si", 0.6672, 0.167, 0.5513], ["Si", 0.8333, 0.5006, 0.5511], ["Si", 0.9985, 0.8322, 0.5526], ["Si", 0.9986, 0.3322, 0.5512], ["C", 0.1667, 0.5, 0.5379], ["C", 0.3333, 0.8333, 0.5379], ["C", 0.1667, 1.0, 0.5379], ["C", 0.3333, 0.3333, 0.5379], ["C", 0.5, 0.6667, 0.5379], ["C", 0.5, 0.1667, 0.5379], ["C", 0.6667, 0.5, 0.5379], ["C", 0.8333, 0.8333, 0.5379], ["C", 0.6667, 1.0, 0.5379], ["C", 0.8333, 0.3333, 0.5379], ["C", 0.0, 0.6667, 0.5379], ["C", 0.0, 0.1667, 0.5379], ["Si", 0.1667, 0.5, 0.4959], ["Si", 0.3333, 0.8333, 0.4959], ["Si", 0.1667, 1.0, 0.4959], ["Si", 0.3333, 0.3333, 0.4959], ["Si", 0.5, 0.6667, 0.4959], ["Si", 0.5, 0.1667, 0.4959], ["Si", 0.6667, 0.5, 0.4959], ["Si", 0.8333, 0.8333, 0.4959], ["Si", 0.6667, 1.0, 0.4959], ["Si", 0.8333, 0.3333, 0.4959], ["Si", 0.0, 0.6667, 0.4959], ["Si", 0.0, 0.1667, 0.4959], ["C", 0.1667, 0.6667, 0.4819], ["C", 0.3333, 0.0, 0.4819], ["C", 0.1667, 0.1667, 0.4819], ["C", 0.3333, 0.5, 0.4819], ["C", 0.5, 0.8333, 0.4819], ["C", 0.5, 0.3333, 0.4819], ["C", 0.6667, 0.6667, 0.4819], ["C", 0.8333, 0.0, 0.4819], ["C", 0.6667, 0.1667, 0.4819], ["C", 0.8333, 0.5, 0.4819], ["C", 0.0, 0.8333, 0.4819], ["C", 0.0, 0.3333, 0.4819], ["Si", 0.1667, 0.6667, 0.4401], ["Si", 0.3333, 0.0, 0.4401], ["Si", 0.1667, 0.1667, 0.4401], ["Si", 0.3333, 0.5, 0.4401], ["Si", 0.5, 0.8333, 0.4401], ["Si", 0.5, 0.3333, 0.4401], ["Si", 0.6667, 0.6667, 0.4401], ["Si", 0.8333, 0.0, 0.4401], ["Si", 0.6667, 0.1667, 0.4401], ["Si", 0.8333, 0.5, 0.4401], ["Si", 0.0, 0.8333, 0.4401], ["Si", 0.0, 0.3333, 0.4401], ["C", 1.0, 0.5, 0.4262], ["C", 0.1667, 0.8333, 0.4262], ["C", 0.0, 0.0, 0.4262], ["C", 0.1667, 0.3333, 0.4262], ["C", 0.3333, 0.6667, 0.4262], ["C", 0.3333, 0.1667, 0.4262], ["C", 0.5, 0.5, 0.4262], ["C", 0.6667, 0.8333, 0.4262], ["C", 0.5, 1.0, 0.4262], ["C", 0.6667, 0.3333, 0.4262], ["C", 0.8333, 0.6667, 0.4262], ["C", 0.8333, 0.1667, 0.4262], ["Si", 1.0, 0.5, 0.3843], ["Si", 0.1667, 0.8333, 0.3843], ["Si", 0.0, 0.0, 0.3843], ["Si", 0.1667, 0.3333, 0.3843], ["Si", 0.3333, 0.6667, 0.3843], ["Si", 0.3333, 0.1667, 0.3843], ["Si", 0.5, 0.5, 0.3843], ["Si", 0.6667, 0.8333, 0.3843], ["Si", 0.5, 1.0, 0.3843], ["Si", 0.6667, 0.3333, 0.3843], ["Si", 0.8333, 0.6667, 0.3843], ["Si", 0.8333, 0.1667, 0.3843], ["C", 0.1667, 0.6667, 0.3703], ["C", 0.3333, 0.0, 0.3703], ["C", 0.1667, 0.1667, 0.3703], ["C", 0.3333, 0.5, 0.3703], ["C", 0.5, 0.8333, 0.3703], ["C", 0.5, 0.3333, 0.3703], ["C", 0.6667, 0.6667, 0.3703], ["C", 0.8333, 0.0, 0.3703], ["C", 0.6667, 0.1667, 0.3703], ["C", 0.8333, 0.5, 0.3703], ["C", 0.0, 0.8333, 0.3703], ["C", 0.0, 0.3333, 0.3703], ["H", 0.1667, 0.6667, 0.3466], ["H", 0.3333, 0.0, 0.3466], ["H", 0.1667, 0.1667, 0.3466], ["H", 0.3333, 0.5, 0.3466], ["H", 0.5, 0.8333, 0.3466], ["H", 0.5, 0.3333, 0.3466], ["H", 0.6667, 0.6667, 0.3466], ["H", 0.8333, 0.0, 0.3466], ["H", 0.6667, 0.1667, 0.3466], ["H", 0.8333, 0.5, 0.3466], ["H", 0.0, 0.8333, 0.3466], ["H", 0.0, 0.3333, 0.3466], ["Si", 0.0029, 0.5128, 0.0001], ["Si", 0.1745, 0.8375, 0.0021], ["Si", 0.0096, 0.9984, 0.9974], ["Si", 0.1639, 0.3405, 0.0017], ["Si", 0.337, 0.6697, 0.001], ["Si", 0.3404, 0.1748, 0.9988], ["Si", 0.4931, 0.5018, 0.0019], ["Si", 0.6673, 0.8314, 0.9987], ["Si", 0.5065, 0.0055, 0.9978], ["Si", 0.6655, 0.3451, 0.0], ["Si", 0.8277, 0.6705, 0.0001], ["Si", 0.8377, 0.1759, 0.9994], ["C", 0.1714, 0.67, 0.0152], ["C", 0.3399, 0.0078, 0.0131], ["C", 0.1692, 0.1708, 0.012], ["C", 0.3304, 0.5026, 0.0157], ["C", 0.5037, 0.8387, 0.0129], ["C", 0.4989, 0.3382, 0.015], ["C", 0.6626, 0.667, 0.015], ["C", 0.8383, 0.0033, 0.0107], ["C", 0.669, 0.174, 0.0122], ["C", 0.8342, 0.5063, 0.0135], ["C", 0.0016, 0.833, 0.0139], ["C", 0.9985, 0.3411, 0.0146], ["Si", 0.1674, 0.6666, 0.0565], ["Si", 0.3353, 0.0019, 0.0555], ["Si", 0.167, 0.1669, 0.0551], ["Si", 0.3328, 0.5004, 0.0568], ["Si", 0.5008, 0.8346, 0.0554], ["Si", 0.4996, 0.3339, 0.0563], ["Si", 0.6659, 0.6666, 0.0562], ["Si", 0.8345, 0.0004, 0.0546], ["Si", 0.6669, 0.1679, 0.0551], ["Si", 0.8334, 0.501, 0.0557], ["Si", 0.9998, 0.8332, 0.0557], ["Si", 0.9994, 0.3349, 0.0562], ["C", 0.1667, 0.5, 0.0697], ["C", 0.3333, 0.8333, 0.0697], ["C", 0.1667, 1.0, 0.0697], ["C", 0.3333, 0.3333, 0.0697], ["C", 0.5, 0.6667, 0.0697], ["C", 0.5, 0.1667, 0.0697], ["C", 0.6667, 0.5, 0.0697], ["C", 0.8333, 0.8333, 0.0697], ["C", 0.6667, 1.0, 0.0697], ["C", 0.8333, 0.3333, 0.0697], ["C", 0.0, 0.6667, 0.0697], ["C", 0.0, 0.1667, 0.0697], ["Si", 0.1667, 0.5, 0.1116], ["Si", 0.3333, 0.8333, 0.1116], ["Si", 0.1667, 1.0, 0.1116], ["Si", 0.3333, 0.3333, 0.1116], ["Si", 0.5, 0.6667, 0.1116], ["Si", 0.5, 0.1667, 0.1116], ["Si", 0.6667, 0.5, 0.1116], ["Si", 0.8333, 0.8333, 0.1116], ["Si", 0.6667, 1.0, 0.1116], ["Si", 0.8333, 0.3333, 0.1116], ["Si", 0.0, 0.6667, 0.1116], ["Si", 0.0, 0.1667, 0.1116], ["C", 0.1667, 0.6667, 0.1256], ["C", 0.3333, 0.0, 0.1256], ["C", 0.1667, 0.1667, 0.1256], ["C", 0.3333, 0.5, 0.1256], ["C", 0.5, 0.8333, 0.1256], ["C", 0.5, 0.3333, 0.1256], ["C", 0.6667, 0.6667, 0.1256], ["C", 0.8333, 0.0, 0.1256], ["C", 0.6667, 0.1667, 0.1256], ["C", 0.8333, 0.5, 0.1256], ["C", 0.0, 0.8333, 0.1256], ["C", 0.0, 0.3333, 0.1256], ["Si", 0.1667, 0.6667, 0.1675], ["Si", 0.3333, 0.0, 0.1675], ["Si", 0.1667, 0.1667, 0.1675], ["Si", 0.3333, 0.5, 0.1675], ["Si", 0.5, 0.8333, 0.1675], ["Si", 0.5, 0.3333, 0.1675], ["Si", 0.6667, 0.6667, 0.1675], ["Si", 0.8333, 0.0, 0.1675], ["Si", 0.6667, 0.1667, 0.1675], ["Si", 0.8333, 0.5, 0.1675], ["Si", 0.0, 0.8333, 0.1675], ["Si", 0.0, 0.3333, 0.1675], ["C", 1.0, 0.5, 0.1813], ["C", 0.1667, 0.8333, 0.1813], ["C", 0.0, 0.0, 0.1813], ["C", 0.1667, 0.3333, 0.1813], ["C", 0.3333, 0.6667, 0.1813], ["C", 0.3333, 0.1667, 0.1813], ["C", 0.5, 0.5, 0.1813], ["C", 0.6667, 0.8333, 0.1813], ["C", 0.5, 1.0, 0.1813], ["C", 0.6667, 0.3333, 0.1813], ["C", 0.8333, 0.6667, 0.1813], ["C", 0.8333, 0.1667, 0.1813], ["Si", 1.0, 0.5, 0.2233], ["Si", 0.1667, 0.8333, 0.2233], ["Si", 0.0, 0.0, 0.2233], ["Si", 0.1667, 0.3333, 0.2233], ["Si", 0.3333, 0.6667, 0.2233], ["Si", 0.3333, 0.1667, 0.2233], ["Si", 0.5, 0.5, 0.2233], ["Si", 0.6667, 0.8333, 0.2233], ["Si", 0.5, 1.0, 0.2233], ["Si", 0.6667, 0.3333, 0.2233], ["Si", 0.8333, 0.6667, 0.2233], ["Si", 0.8333, 0.1667, 0.2233], ["C", 0.1667, 0.6667, 0.2373], ["C", 0.3333, 0.0, 0.2373], ["C", 0.1667, 0.1667, 0.2373], ["C", 0.3333, 0.5, 0.2373], ["C", 0.5, 0.8333, 0.2373], ["C", 0.5, 0.3333, 0.2373], ["C", 0.6667, 0.6667, 0.2373], ["C", 0.8333, 0.0, 0.2373], ["C", 0.6667, 0.1667, 0.2373], ["C", 0.8333, 0.5, 0.2373], ["C", 0.0, 0.8333, 0.2373], ["C", 0.0, 0.3333, 0.2373], ["H", 0.1667, 0.6667, 0.261], ["H", 0.3333, 0.0, 0.261], ["H", 0.1667, 0.1667, 0.261], ["H", 0.3333, 0.5, 0.261], ["H", 0.5, 0.8333, 0.261], ["H", 0.5, 0.3333, 0.261], ["H", 0.6667, 0.6667, 0.261], ["H", 0.8333, 0.0, 0.261], ["H", 0.6667, 0.1667, 0.261], ["H", 0.8333, 0.5, 0.261], ["H", 0.0, 0.8333, 0.261], ["H", 0.0, 0.3333, 0.261], ["Si", 0.7299, 0.4779, 0.6663], ["N", 0.1257, 0.5194, 0.7665], ["O", 0.3719, 0.9602, 0.9142], ["O", 0.3478, 0.0309, 0.7337], ["Si", 0.8203, 0.3401, 0.709], ["O", 0.1791, 0.7931, 0.87], ["O", 0.5141, 0.5212, 0.8654], ["O", 0.8597, 0.2046, 0.9631], ["O", 0.8441, 0.8698, 0.9228], ["O", 0.4662, 0.3748, 0.9163], ["O", 0.0213, 0.7653, 0.9258], ["Si", 0.1393, 0.1918, 0.6619], ["N", 0.4947, 0.0981, 0.848], ["N", 0.3499, 0.2578, 0.8374], ["Si", 0.5369, 0.053, 0.9267], ["O", 0.1331, 0.5295, 0.8702], ["Si", 0.2433, 0.8963, 0.7127], ["N", 0.1282, 0.3327, 0.6467], ["Si", 0.42, 0.5653, 0.717], ["O", 0.6589, 0.8029, 0.9633], ["O", 0.1618, 0.7956, 0.6436], ["O", 0.4101, 0.1034, 0.7937], ["O", 0.935, 0.6035, 0.8494], ["Si", 0.3558, 0.1029, 0.8284], ["O", 0.9138, 0.8994, 0.7935], ["Si", 0.3894, 0.5654, 0.9431], ["O", 0.1504, 0.7435, 0.7297], ["O", 0.0397, 0.0356, 0.6439], ["O", 0.6083, 0.378, 0.7645], ["O", 0.368, 0.1919, 0.9625], ["Si", 0.5637, 0.5009, 0.7703], ["O", 0.5778, 0.4276, 0.6837], ["Si", 0.05, 0.1286, 0.8936], ["O", 0.1264, 0.9261, 0.696], ["O", 0.1983, 0.8294, 0.9669], ["Si", 0.9979, 0.959, 0.6948], ["O", 0.7141, 0.246, 0.8021], ["O", 0.163, 0.5853, 0.6797], ["O", 0.191, 0.4035, 0.8195], ["Si", 0.5073, 0.4197, 0.837], ["O", 0.1574, 0.6344, 0.8197], ["O", 0.3319, 0.4269, 0.6935], ["O", 0.5031, 0.4806, 0.804], ["Si", 0.0094, 0.9107, 0.9289], ["O", 0.1564, 0.9585, 0.7733], ["O", 0.4257, 0.8597, 0.821], ["Si", 0.6652, 0.2449, 0.8377], ["O", 0.6369, 0.8414, 0.7932], ["O", 0.7816, 0.24, 0.8611], ["O", 0.9759, 0.4689, 0.6408], ["Si", 0.3219, 0.9797, 0.7689], ["O", 0.57, 0.2145, 0.9216], ["Si", 0.7223, 0.7238, 0.939], ["O", 0.3448, 0.6585, 0.9644], ["O", 0.8046, 0.1524, 0.6442], ["Si", 0.2904, 0.8112, 0.8961], ["O", 0.0884, 0.1363, 0.8141], ["Si", 0.2028, 0.5355, 0.7993], ["Si", 0.0557, 0.4258, 0.6669], ["Si", 0.4642, 0.7992, 0.7923], ["O", 0.4615, 0.4942, 0.9656], ["O", 0.6805, 0.2055, 0.6923], ["O", 0.8482, 0.523, 0.7936], ["O", 0.5266, 0.03, 0.6442], ["Si", 0.1017, 0.6969, 0.9445], ["O", 0.2827, 0.4825, 0.9155], ["Si", 0.1456, 0.422, 0.8926], ["O", 0.8016, 0.6231, 0.645], ["O", 0.8085, 0.3384, 0.7446], ["O", 0.4222, 0.8149, 0.8775], ["O", 0.4798, 0.5043, 0.641], ["Si", 0.0083, 0.2805, 0.944], ["O", 0.7014, 0.6642, 0.7678], ["Si", 0.6798, 0.8217, 0.681], ["O", 0.6489, 0.3744, 0.965], ["Si", 0.1004, 0.6407, 0.8519], ["O", 0.6619, 0.9716, 0.8514], ["O", 0.0998, 0.0099, 0.8999], ["O", 0.7573, 0.6834, 0.8245], ["O", 0.8059, 0.6763, 0.9646], ["O", 0.8348, 0.4852, 0.6926], ["Si", 0.1921, 0.2707, 0.836], ["O", 0.0743, 0.1359, 0.6945], ["Si", 0.4289, 0.401, 0.6697], ["O", 0.3361, 0.87, 0.6872], ["Si", 0.4966, 0.9342, 0.8511], ["N", 0.1489, 0.2821, 0.8729], ["O", 0.3799, 0.6264, 0.794], ["O", 0.3124, 0.2332, 0.6558], ["Si", 0.7488, 0.3686, 0.7761], ["N", 0.8336, 0.8421, 0.6933], ["Si", 0.0827, 0.9882, 0.8025], ["O", 0.1503, 0.3617, 0.9659], ["O", 0.2052, 0.6828, 0.92], ["Si", 0.2544, 0.7406, 0.6639], ["Si", 0.7567, 0.0888, 0.8766], ["O", 0.3529, 0.7068, 0.6414], ["O", 0.959, 0.333, 0.6947], ["Si", 0.5108, 0.2967, 0.9421], ["Si", 0.6645, 0.0878, 0.6678], ["O", 0.039, 0.1657, 0.9278], ["O", 0.1849, 0.9723, 0.8285], ["N", 0.6581, 0.4026, 0.8393], ["N", 0.3617, 0.8382, 0.7675], ["O", 0.7205, 0.6044, 0.9124], ["O", 0.6631, 0.047, 0.9074], ["O", 0.0068, 0.3723, 0.9155], ["O", 0.6714, 0.8153, 0.6439], ["O", 0.536, 0.6545, 0.9207], ["O", 0.4546, 0.4906, 0.7444], ["O", 0.0448, 0.981, 0.9626], ["Si", 0.8063, 0.5601, 0.8263], ["Si", 0.7471, 0.775, 0.7956], ["O", 0.8924, 0.066, 0.8789], ["O", 0.013, 0.5466, 0.9636], ["O", 0.675, 0.3449, 0.6419], ["O", 0.3374, 0.6479, 0.7261], ["Si", 0.5585, 0.5299, 0.8999], ["Si", 0.2331, 0.6745, 0.7491], ["O", 0.6518, 0.9562, 0.6869], ["O", 0.5288, 0.0099, 0.9616], ["O", 0.5505, 0.6757, 0.6955]]}, "structure_after_r2scan": {"lattice_angstrom": [[9.228, 5.328, 0.0], [-9.228, 5.328, 0.0], [0.0, 0.0, 45.106]], "sites_fractional": [["Si", 0.9949, 0.4931, 0.6055], ["Si", 0.1622, 0.8231, 0.6089], ["Si", 0.0022, 0.0005, 0.6075], ["Si", 0.1585, 0.3367, 0.6075], ["Si", 0.3372, 0.6728, 0.606], ["Si", 0.3318, 0.1731, 0.6075], ["Si", 0.4962, 0.5018, 0.6054], ["Si", 0.6684, 0.8284, 0.6088], ["Si", 0.5046, 0.004, 0.6087], ["Si", 0.6698, 0.3329, 0.606], ["Si", 0.8251, 0.6553, 0.6094], ["Si", 0.8264, 0.1608, 0.6081], ["C", 0.1649, 0.6627, 0.5927], ["C", 0.3306, 0.0003, 0.5971], ["C", 0.1668, 0.1707, 0.5938], ["C", 0.3288, 0.5007, 0.5933], ["C", 0.5054, 0.8378, 0.5937], ["C", 0.4993, 0.3332, 0.5941], ["C", 0.6658, 0.6639, 0.5933], ["C", 0.834, 0.9976, 0.5946], ["C", 0.6655, 0.166, 0.5926], ["C", 0.833, 0.4994, 0.5923], ["C", 0.9961, 0.8282, 0.5963], ["C", 0.9929, 0.327, 0.5925], ["Si", 0.1661, 0.6657, 0.5514], ["Si", 0.3329, 0.0003, 0.5526], ["Si", 0.1669, 0.1679, 0.5516], ["Si", 0.3318, 0.5001, 0.5515], ["Si", 0.502, 0.8348, 0.5519], ["Si", 0.4995, 0.3326, 0.5516], ["Si", 0.6671, 0.6666, 0.5517], ["Si", 0.8332, 0.9994, 0.5522], ["Si", 0.6669, 0.1664, 0.5514], ["Si", 0.8334, 0.5003, 0.5512], ["Si", 0.9984, 0.8314, 0.5527], ["Si", 0.9984, 0.3317, 0.5513], ["C", 0.1667, 0.5, 0.5379], ["C", 0.3333, 0.8333, 0.5379], ["C", 0.1667, 1.0, 0.5379], ["C", 0.3333, 0.3333, 0.5379], ["C", 0.5, 0.6667, 0.5379], ["C", 0.5, 0.1667, 0.5379], ["C", 0.6667, 0.5, 0.5379], ["C", 0.8333, 0.8333, 0.5379], ["C", 0.6667, 1.0, 0.5379], ["C", 0.8333, 0.3333, 0.5379], ["C", 0.0, 0.6667, 0.5379], ["C", 0.0, 0.1667, 0.5379], ["Si", 0.1667, 0.5, 0.4959], ["Si", 0.3333, 0.8333, 0.4959], ["Si", 0.1667, 1.0, 0.4959], ["Si", 0.3333, 0.3333, 0.4959], ["Si", 0.5, 0.6667, 0.4959], ["Si", 0.5, 0.1667, 0.4959], ["Si", 0.6667, 0.5, 0.4959], ["Si", 0.8333, 0.8333, 0.4959], ["Si", 0.6667, 1.0, 0.4959], ["Si", 0.8333, 0.3333, 0.4959], ["Si", 0.0, 0.6667, 0.4959], ["Si", 0.0, 0.1667, 0.4959], ["C", 0.1667, 0.6667, 0.4819], ["C", 0.3333, 0.0, 0.4819], ["C", 0.1667, 0.1667, 0.4819], ["C", 0.3333, 0.5, 0.4819], ["C", 0.5, 0.8333, 0.4819], ["C", 0.5, 0.3333, 0.4819], ["C", 0.6667, 0.6667, 0.4819], ["C", 0.8333, 0.0, 0.4819], ["C", 0.6667, 0.1667, 0.4819], ["C", 0.8333, 0.5, 0.4819], ["C", 0.0, 0.8333, 0.4819], ["C", 0.0, 0.3333, 0.4819], ["Si", 0.1667, 0.6667, 0.4401], ["Si", 0.3333, 0.0, 0.4401], ["Si", 0.1667, 0.1667, 0.4401], ["Si", 0.3333, 0.5, 0.4401], ["Si", 0.5, 0.8333, 0.4401], ["Si", 0.5, 0.3333, 0.4401], ["Si", 0.6667, 0.6667, 0.4401], ["Si", 0.8333, 0.0, 0.4401], ["Si", 0.6667, 0.1667, 0.4401], ["Si", 0.8333, 0.5, 0.4401], ["Si", 0.0, 0.8333, 0.4401], ["Si", 0.0, 0.3333, 0.4401], ["C", 1.0, 0.5, 0.4262], ["C", 0.1667, 0.8333, 0.4262], ["C", 0.0, 0.0, 0.4262], ["C", 0.1667, 0.3333, 0.4262], ["C", 0.3333, 0.6667, 0.4262], ["C", 0.3333, 0.1667, 0.4262], ["C", 0.5, 0.5, 0.4262], ["C", 0.6667, 0.8333, 0.4262], ["C", 0.5, 1.0, 0.4262], ["C", 0.6667, 0.3333, 0.4262], ["C", 0.8333, 0.6667, 0.4262], ["C", 0.8333, 0.1667, 0.4262], ["Si", 1.0, 0.5, 0.3843], ["Si", 0.1667, 0.8333, 0.3843], ["Si", 0.0, 0.0, 0.3843], ["Si", 0.1667, 0.3333, 0.3843], ["Si", 0.3333, 0.6667, 0.3843], ["Si", 0.3333, 0.1667, 0.3843], ["Si", 0.5, 0.5, 0.3843], ["Si", 0.6667, 0.8333, 0.3843], ["Si", 0.5, 1.0, 0.3843], ["Si", 0.6667, 0.3333, 0.3843], ["Si", 0.8333, 0.6667, 0.3843], ["Si", 0.8333, 0.1667, 0.3843], ["C", 0.1667, 0.6667, 0.3703], ["C", 0.3333, 0.0, 0.3703], ["C", 0.1667, 0.1667, 0.3703], ["C", 0.3333, 0.5, 0.3703], ["C", 0.5, 0.8333, 0.3703], ["C", 0.5, 0.3333, 0.3703], ["C", 0.6667, 0.6667, 0.3703], ["C", 0.8333, 0.0, 0.3703], ["C", 0.6667, 0.1667, 0.3703], ["C", 0.8333, 0.5, 0.3703], ["C", 0.0, 0.8333, 0.3703], ["C", 0.0, 0.3333, 0.3703], ["H", 0.1667, 0.6667, 0.3466], ["H", 0.3333, 0.0, 0.3466], ["H", 0.1667, 0.1667, 0.3466], ["H", 0.3333, 0.5, 0.3466], ["H", 0.5, 0.8333, 0.3466], ["H", 0.5, 0.3333, 0.3466], ["H", 0.6667, 0.6667, 0.3466], ["H", 0.8333, 0.0, 0.3466], ["H", 0.6667, 0.1667, 0.3466], ["H", 0.8333, 0.5, 0.3466], ["H", 0.0, 0.8333, 0.3466], ["H", 0.0, 0.3333, 0.3466], ["Si", 0.0022, 0.5083, 0.0004], ["Si", 0.1735, 0.8331, 0.0019], ["Si", 0.0089, 0.9942, 0.9977], ["Si", 0.1635, 0.3366, 0.0017], ["Si", 0.3365, 0.6658, 0.0008], ["Si", 0.3399, 0.1706, 0.9989], ["Si", 0.4929, 0.498, 0.002], ["Si", 0.6666, 0.8278, 0.9987], ["Si", 0.5059, 0.0013, 0.9979], ["Si", 0.6651, 0.3406, 0.0001], ["Si", 0.8266, 0.6662, 0.0004], ["Si", 0.8375, 0.172, 0.9993], ["C", 0.171, 0.6665, 0.0152], ["C", 0.339, 0.0037, 0.013], ["C", 0.1689, 0.1677, 0.012], ["C", 0.33, 0.4992, 0.0157], ["C", 0.5031, 0.8351, 0.013], ["C", 0.4988, 0.3348, 0.0151], ["C", 0.6621, 0.664, 0.0152], ["C", 0.8377, 0.9999, 0.0108], ["C", 0.6688, 0.1705, 0.0123], ["C", 0.8334, 0.5026, 0.0137], ["C", 0.0012, 0.8293, 0.014], ["C", 0.9983, 0.3376, 0.0147], ["Si", 0.1674, 0.666, 0.0563], ["Si", 0.335, 0.0011, 0.0553], ["Si", 0.1671, 0.1664, 0.055], ["Si", 0.3325, 0.4999, 0.0566], ["Si", 0.5006, 0.8338, 0.0552], ["Si", 0.4995, 0.3334, 0.0562], ["Si", 0.6656, 0.666, 0.0562], ["Si", 0.8344, 0.9997, 0.0544], ["Si", 0.6669, 0.1673, 0.055], ["Si", 0.8332, 0.5003, 0.0556], ["Si", 0.9997, 0.8323, 0.0556], ["Si", 0.9993, 0.3344, 0.056], ["C", 0.1667, 0.5, 0.0697], ["C", 0.3333, 0.8333, 0.0697], ["C", 0.1667, 1.0, 0.0697], ["C", 0.3333, 0.3333, 0.0697], ["C", 0.5, 0.6667, 0.0697], ["C", 0.5, 0.1667, 0.0697], ["C", 0.6667, 0.5, 0.0697], ["C", 0.8333, 0.8333, 0.0697], ["C", 0.6667, 1.0, 0.0697], ["C", 0.8333, 0.3333, 0.0697], ["C", 0.0, 0.6667, 0.0697], ["C", 0.0, 0.1667, 0.0697], ["Si", 0.1667, 0.5, 0.1116], ["Si", 0.3333, 0.8333, 0.1116], ["Si", 0.1667, 1.0, 0.1116], ["Si", 0.3333, 0.3333, 0.1116], ["Si", 0.5, 0.6667, 0.1116], ["Si", 0.5, 0.1667, 0.1116], ["Si", 0.6667, 0.5, 0.1116], ["Si", 0.8333, 0.8333, 0.1116], ["Si", 0.6667, 1.0, 0.1116], ["Si", 0.8333, 0.3333, 0.1116], ["Si", 0.0, 0.6667, 0.1116], ["Si", 0.0, 0.1667, 0.1116], ["C", 0.1667, 0.6667, 0.1256], ["C", 0.3333, 0.0, 0.1256], ["C", 0.1667, 0.1667, 0.1256], ["C", 0.3333, 0.5, 0.1256], ["C", 0.5, 0.8333, 0.1256], ["C", 0.5, 0.3333, 0.1256], ["C", 0.6667, 0.6667, 0.1256], ["C", 0.8333, 0.0, 0.1256], ["C", 0.6667, 0.1667, 0.1256], ["C", 0.8333, 0.5, 0.1256], ["C", 0.0, 0.8333, 0.1256], ["C", 0.0, 0.3333, 0.1256], ["Si", 0.1667, 0.6667, 0.1675], ["Si", 0.3333, 0.0, 0.1675], ["Si", 0.1667, 0.1667, 0.1675], ["Si", 0.3333, 0.5, 0.1675], ["Si", 0.5, 0.8333, 0.1675], ["Si", 0.5, 0.3333, 0.1675], ["Si", 0.6667, 0.6667, 0.1675], ["Si", 0.8333, 0.0, 0.1675], ["Si", 0.6667, 0.1667, 0.1675], ["Si", 0.8333, 0.5, 0.1675], ["Si", 0.0, 0.8333, 0.1675], ["Si", 0.0, 0.3333, 0.1675], ["C", 1.0, 0.5, 0.1813], ["C", 0.1667, 0.8333, 0.1813], ["C", 0.0, 0.0, 0.1813], ["C", 0.1667, 0.3333, 0.1813], ["C", 0.3333, 0.6667, 0.1813], ["C", 0.3333, 0.1667, 0.1813], ["C", 0.5, 0.5, 0.1813], ["C", 0.6667, 0.8333, 0.1813], ["C", 0.5, 1.0, 0.1813], ["C", 0.6667, 0.3333, 0.1813], ["C", 0.8333, 0.6667, 0.1813], ["C", 0.8333, 0.1667, 0.1813], ["Si", 1.0, 0.5, 0.2233], ["Si", 0.1667, 0.8333, 0.2233], ["Si", 0.0, 0.0, 0.2233], ["Si", 0.1667, 0.3333, 0.2233], ["Si", 0.3333, 0.6667, 0.2233], ["Si", 0.3333, 0.1667, 0.2233], ["Si", 0.5, 0.5, 0.2233], ["Si", 0.6667, 0.8333, 0.2233], ["Si", 0.5, 1.0, 0.2233], ["Si", 0.6667, 0.3333, 0.2233], ["Si", 0.8333, 0.6667, 0.2233], ["Si", 0.8333, 0.1667, 0.2233], ["C", 0.1667, 0.6667, 0.2373], ["C", 0.3333, 0.0, 0.2373], ["C", 0.1667, 0.1667, 0.2373], ["C", 0.3333, 0.5, 0.2373], ["C", 0.5, 0.8333, 0.2373], ["C", 0.5, 0.3333, 0.2373], ["C", 0.6667, 0.6667, 0.2373], ["C", 0.8333, 0.0, 0.2373], ["C", 0.6667, 0.1667, 0.2373], ["C", 0.8333, 0.5, 0.2373], ["C", 0.0, 0.8333, 0.2373], ["C", 0.0, 0.3333, 0.2373], ["H", 0.1667, 0.6667, 0.261], ["H", 0.3333, 0.0, 0.261], ["H", 0.1667, 0.1667, 0.261], ["H", 0.3333, 0.5, 0.261], ["H", 0.5, 0.8333, 0.261], ["H", 0.5, 0.3333, 0.261], ["H", 0.6667, 0.6667, 0.261], ["H", 0.8333, 0.0, 0.261], ["H", 0.6667, 0.1667, 0.261], ["H", 0.8333, 0.5, 0.261], ["H", 0.0, 0.8333, 0.261], ["H", 0.0, 0.3333, 0.261], ["Si", 0.7343, 0.4686, 0.6661], ["N", 0.131, 0.5019, 0.7655], ["O", 0.373, 0.9461, 0.9142], ["O", 0.3512, 0.0161, 0.7346], ["Si", 0.8227, 0.3284, 0.7092], ["O", 0.1812, 0.7788, 0.8693], ["O", 0.5158, 0.5064, 0.8651], ["O", 0.8612, 0.1991, 0.9631], ["O", 0.8443, 0.8629, 0.9234], ["O", 0.4686, 0.3666, 0.9166], ["O", 0.0179, 0.7547, 0.9266], ["Si", 0.1408, 0.1842, 0.6605], ["N", 0.4962, 0.0796, 0.8483], ["N", 0.3512, 0.24, 0.838], ["Si", 0.5379, 0.0414, 0.9267], ["O", 0.1392, 0.5184, 0.8699], ["Si", 0.2455, 0.8826, 0.7137], ["N", 0.1298, 0.326, 0.6465], ["Si", 0.4261, 0.5519, 0.7164], ["O", 0.6574, 0.7959, 0.9634], ["O", 0.1598, 0.7886, 0.6441], ["O", 0.4126, 0.0859, 0.7941], ["O", 0.9376, 0.5862, 0.8493], ["Si", 0.3576, 0.0853, 0.8287], ["O", 0.9166, 0.8774, 0.7941], ["Si", 0.3895, 0.5577, 0.943], ["O", 0.1549, 0.7283, 0.7299], ["O", 0.0397, 0.0288, 0.6433], ["O", 0.6121, 0.3604, 0.7638], ["O", 0.3691, 0.1848, 0.9627], ["Si", 0.5654, 0.4818, 0.7698], ["O", 0.5784, 0.4117, 0.6826], ["Si", 0.0527, 0.1179, 0.8939], ["O", 0.1271, 0.9137, 0.6979], ["O", 0.1987, 0.8209, 0.9668], ["Si", 0.005, 0.9547, 0.6961], ["O", 0.716, 0.2281, 0.8021], ["O", 0.164, 0.5772, 0.68], ["O", 0.1903, 0.3839, 0.8189], ["Si", 0.509, 0.4017, 0.8369], ["O", 0.1595, 0.6171, 0.8189], ["O", 0.336, 0.4128, 0.6924], ["O", 0.504, 0.4583, 0.8035], ["Si", 0.0086, 0.9013, 0.9295], ["O", 0.1591, 0.9384, 0.7739], ["O", 0.4286, 0.8394, 0.8215], ["Si", 0.666, 0.2263, 0.8376], ["O", 0.6403, 0.8236, 0.7937], ["O", 0.7826, 0.2224, 0.8609], ["O", 0.9786, 0.4646, 0.641], ["Si", 0.3253, 0.9608, 0.7696], ["O", 0.5691, 0.2023, 0.9216], ["Si", 0.7209, 0.7162, 0.939], ["O", 0.3458, 0.6521, 0.9643], ["O", 0.8031, 0.1426, 0.6442], ["Si", 0.2907, 0.7977, 0.8958], ["O", 0.0884, 0.1146, 0.8152], ["Si", 0.2039, 0.5162, 0.7983], ["Si", 0.0576, 0.4187, 0.6667], ["Si", 0.467, 0.7805, 0.7925], ["O", 0.4595, 0.4866, 0.9658], ["O", 0.6824, 0.1948, 0.6925], ["O", 0.8499, 0.5045, 0.7938], ["O", 0.5251, 0.0249, 0.6445], ["Si", 0.1014, 0.6882, 0.9445], ["O", 0.2839, 0.4729, 0.9156], ["Si", 0.148, 0.4097, 0.8923], ["O", 0.8021, 0.6159, 0.6454], ["O", 0.8136, 0.3228, 0.7447], ["O", 0.4228, 0.7982, 0.8782], ["O", 0.4838, 0.5034, 0.6409], ["Si", 0.0084, 0.2725, 0.9437], ["O", 0.7027, 0.6454, 0.7677], ["Si", 0.6829, 0.8148, 0.6812], ["O", 0.6484, 0.3655, 0.9649], ["Si", 0.1044, 0.6264, 0.851], ["O", 0.6626, 0.9514, 0.8526], ["O", 0.1027, 0.0001, 0.901], ["O", 0.7564, 0.6625, 0.8245], ["O", 0.8025, 0.6684, 0.965], ["O", 0.8356, 0.4739, 0.693], ["Si", 0.1935, 0.2538, 0.8359], ["O", 0.0933, 0.1326, 0.694], ["Si", 0.4347, 0.3941, 0.6682], ["O", 0.3371, 0.8615, 0.6872], ["Si", 0.4981, 0.916, 0.8514], ["N", 0.1522, 0.2694, 0.8731], ["O", 0.3829, 0.608, 0.7945], ["O", 0.3167, 0.2259, 0.6506], ["Si", 0.7517, 0.3511, 0.7762], ["N", 0.8384, 0.8477, 0.6951], ["Si", 0.0851, 0.9685, 0.8029], ["O", 0.1491, 0.3552, 0.9658], ["O", 0.2024, 0.6713, 0.92], ["Si", 0.2529, 0.7327, 0.6641], ["Si", 0.7578, 0.0726, 0.877], ["O", 0.352, 0.7008, 0.6415], ["O", 0.9608, 0.3222, 0.6942], ["Si", 0.5115, 0.2861, 0.942], ["Si", 0.6627, 0.0774, 0.6677], ["O", 0.0398, 0.157, 0.928], ["O", 0.1874, 0.9536, 0.829], ["N", 0.6597, 0.3844, 0.8398], ["N", 0.3659, 0.8204, 0.7678], ["O", 0.7215, 0.5974, 0.9125], ["O", 0.6656, 0.0349, 0.9081], ["O", 0.0086, 0.3628, 0.9149], ["O", 0.6789, 0.8116, 0.644], ["O", 0.5365, 0.6451, 0.9208], ["O", 0.4585, 0.4734, 0.7434], ["O", 0.0444, 0.9733, 0.9631], ["Si", 0.8075, 0.5409, 0.8265], ["Si", 0.7489, 0.7557, 0.7957], ["O", 0.8948, 0.0521, 0.8794], ["O", 0.0124, 0.5395, 0.964], ["O", 0.6818, 0.3372, 0.6417], ["O", 0.3459, 0.6367, 0.7251], ["Si", 0.5602, 0.5203, 0.8997], ["Si", 0.2368, 0.6559, 0.7488], ["O", 0.6441, 0.9424, 0.6867], ["O", 0.5304, 0.0038, 0.9619], ["O", 0.5588, 0.6619, 0.6949]]}, "definitions": "The barrier for holes is the channel's valence edge less the insulator's, and that for electrons is the insulator's conduction edge less the channel's. By our own rule, the glass's valence edge passes over one filled level for every 20 anions, which in oxides usually puts it 0.2 to 0.7 eV under the highest, and with nitrogen can put it further. Its conduction edge passes over up to as many empty levels that are spread over fewer than ten atoms.", "run_times": ["r²SCAN and HSE06 on the channel's crystal (8 atoms): 8 s on 16 vCPUs (Intel Xeon).", "melt, quench and vibrations of the glass with PET-MAD, 6 runs (119 atoms): 1,652 to 2,579 s each on 4 vCPUs (AMD EPYC).", "r²SCAN relaxation of the glass in the DFT code, 6 runs (119 atoms): 101 to 241 s each on 16 vCPUs (AMD EPYC, Intel Xeon).", "levels of the glass in the DFT code, once with HSE06 and twice with dielectric-dependent PBE0, 6 runs (119 atoms): 208 to 285 s each on 16 vCPUs (AMD EPYC).", "melt and quench of the insulator on the channel with PET-MAD, 10 runs (290 atoms): 1,496 to 2,733 s each on 16 vCPUs (AMD EPYC).", "r²SCAN relaxation of the stack in the DFT code, 10 runs (386 atoms): 144 to 553 s each on 16 vCPUs (AMD EPYC, Intel Xeon)."]}